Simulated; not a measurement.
{"material": "amorphous SiO₂/largely crystalline HfO₂ with an oxide layer of 75% Ba and 25% Ta", "family": "dipole layers between amorphous silica and largely crystalline hafnia", "design": {"dopant": "Ta", "codopant": "Ba", "share": 75}, "added_cations_1e14_per_cm2": {"Ba": 5.44, "Ta": 1.81}, "method": "Learned potentials made this structure. NEP89 quenched the two films, and PET-MAD relaxed them, and then, with every mass set to 25 u, melted the middle of the stack at 5000 K, held it at 3200 K for 4.5 ps, cooled it to 1400 K in 9 ps and then to 100 K, and relaxed it. r²SCAN at 500 eV (PAW, Γ point, dipole correction) then relaxed it for up to 12 steps, towards 0.12 eV/Å. Atoms tagged 0 stayed where the potentials put them, and those tagged 2 moved as one body. The undoped stacks' and crystalline oxides' values were calculated beforehand in the DFT code, with the same PAW files. A threshold shift is the vacuum step of a blank, which is the same stack with a layer of HfO₂, less this stack's.", "check_against_measurements": "This method missed its check: for six elements, differences between mean shifts were 0.32 V off, where 0.25 was allowed and predicting no change gives 0.44. That supports a large change's direction, and not its size. The other quantities are unchecked. No measured shift was compared for Ba.", "limits": "There is no silicon channel, gate metal or fixed charge, and the layer was put at the interface by hand. The potentials have no explicit long-range electrostatics. PET-MAD's energies favour large dipoles more than r²SCAN's do, so it probably exaggerates differences between layers. The slab's free faces can set its gap. The melt's height is fixed by an assumed volume for each oxide, which the added thickness mostly repeats.", "note": "This is one small glass. Its step scatters from glass to glass by 0.6 to 1.2 V, depending on the layer, so only the mean of many is a prediction. A state's shares are as the DFT code divides it among the atoms, and another division would give other shares.", "zero_of_the_shifts": "The blank only adds HfO₂ to HfO₂, which should shift nothing, yet its vacuum step lies 0.26 ± 0.05 V from that of the stack with no layer, for an unknown cause. So the zero of these shifts is unsure by about that much, and those from the blank were mostly more negative than the measured ones.", "threshold_shift_of_all_cells_V": {"mean": -1.09, "standard_error": 0.079, "cells": 127, "mean_from_the_stack_with_no_layer": -0.825}, "r2SCAN": {"vacuum_step_hafnia_less_silica_eV": -0.766, "slab_gap_eV": 4.082, "highest_filled_state_shares": {"O": 0.94, "Si": 0.05, "Hf": 0.0, "Ba": 0.02, "Ta": 0.0}, "lowest_empty_state_shares": {"O": 0.36, "Si": 0.01, "Hf": 0.15, "Ba": 0.05, "Ta": 0.43}, "threshold_shift_V": -0.793, "largest_force_left_eV_per_angstrom": 0.841, "dopants": {"Ba": {"effective_coordination_number": 5.72, "oxygen_bond_angstrom": 2.715, "share_of_its_oxygens_on_Si": 0.48, "share_of_its_oxygens_on_Hf": 0.45}, "Ta": {"effective_coordination_number": 5.08, "oxygen_bond_angstrom": 1.961, "share_of_its_oxygens_on_Si": 0.25, "share_of_its_oxygens_on_Hf": 0.58}}, "Si_O_Si_bridges": 44, "oxygens_on_one_Si": 8, "O_O_bonds": 0}, "structure_from_the_learned_potentials": {"cell_angstrom": [10.5, 10.5, 30.0], "elements": "O O Si O O O O Si Si O O Si O O O Si O O Si Si Si O O Si O O O Si O O Si Si O O O O O Si Si O O O Si Si O O Si O O Si O O O O O O O O O Si O Si Si O O O O Si Si O O Si O Hf O Hf O Hf Hf O O Hf Hf O O O O Hf O O O O O O O Hf O Hf O Hf O Hf O O Hf O O Hf O O O Hf O Hf O O O O O Hf O O O Hf O O O O Hf Hf O Hf Hf Hf O O O Hf O O O O O Hf O Ba O O O Ta O Ba O O O Ba Ba Ba Ba O Ta O O", "tags": "0111010001010011100100100000110011000100101011101110101000011010111101111122111211212222112221121111121221112222222211111211121212211212222112221111111111111111111", "positions_angstrom": [[2.293, 9.936, 7.373], [7.893, 0.71, 10.187], [2.97, 7.84, 12.988], [2.367, 6.033, 10.466], [10.026, 10.475, 7.578], [9.936, 6.719, 12.26], [7.614, 9.796, 6.27], [3.198, 8.731, 6.779], [0.568, 2.601, 8.846], [1.892, 0.088, 12.082], [9.346, 1.275, 5.482], [4.659, 9.03, 10.873], [1.461, 1.271, 8.854], [9.196, 4.045, 5.613], [5.957, 3.128, 12.647], [6.342, 6.476, 9.964], [7.812, 7.548, 13.448], [6.15, 9.936, 8.425], [1.002, 10.329, 8.273], [6.718, 4.121, 11.657], [3.392, 6.002, 7.655], [3.493, 7.612, 7.932], [7.772, 5.057, 12.569], [0.441, 7.893, 5.979], [5.853, 1.203, 6.464], [0.282, 7.858, 7.62], [1.754, 5.787, 7.722], [6.083, 5.442, 6.921], [5.383, 7.755, 10.265], [5.472, 10.468, 10.827], [0.398, 6.431, 8.431], [9.341, 2.633, 6.402], [7.751, 6.873, 10.688], [3.353, 3.943, 11.404], [2.081, 8.043, 5.707], [0.166, 2.857, 7.304], [4.703, 9.292, 6.297], [2.83, 4.576, 9.939], [6.062, 10.117, 6.809], [10.09, 9.16, 5.397], [3.664, 6.334, 12.96], [6.029, 2.026, 8.924], [3.989, 4.04, 15.54], [9.2, 10.286, 6.173], [0.788, 9.487, 9.691], [1.547, 3.732, 9.463], [1.831, 9.544, 10.918], [9.614, 5.577, 7.835], [8.962, 1.8, 12.399], [2.928, 4.877, 12.721], [9.874, 2.395, 9.873], [6.267, 6.156, 8.364], [2.379, 8.185, 14.394], [4.55, 5.86, 6.454], [3.257, 9.319, 10.155], [10.116, 6.56, 5.467], [7.469, 5.895, 6.147], [5.995, 3.833, 6.924], [8.076, 2.392, 7.382], [6.419, 0.563, 9.59], [4.237, 8.783, 12.468], [9.087, 5.544, 6.258], [8.648, 2.032, 10.866], [3.85, 4.76, 8.625], [1.688, 7.965, 11.824], [1.352, 5.292, 12.576], [5.808, 5.173, 10.786], [0.898, 6.408, 11.391], [6.465, 2.39, 7.407], [7.66, 3.319, 10.623], [0.095, 6.55, 9.974], [8.281, 6.608, 12.237], [4.794, 7.638, 18.969], [6.536, 8.644, 19.24], [4.67, 0.558, 22.593], [8.162, 1.82, 24.172], [4.69, 4.694, 19.034], [1.07, 6.025, 20.522], [3.021, 3.404, 19.286], [6.408, 2.971, 24.601], [6.39, 4.656, 20.99], [6.381, 3.464, 19.339], [9.908, 4.406, 23.07], [7.827, 4.777, 18.89], [4.669, 5.808, 22.588], [9.915, 0.53, 24.546], [1.158, 0.564, 22.589], [4.664, 7.068, 24.169], [2.832, 4.82, 16.44], [4.035, 10.365, 15.788], [9.917, 8.221, 24.599], [8.165, 8.536, 22.786], [4.667, 8.535, 22.781], [6.247, 9.897, 20.82], [6.482, 7.159, 20.743], [4.663, 1.82, 24.172], [9.973, 1.947, 20.372], [4.716, 6.132, 20.493], [9.916, 7.264, 20.66], [8.255, 1.001, 20.537], [2.984, 9.898, 20.897], [1.159, 1.821, 24.171], [1.049, 7.363, 18.798], [1.159, 3.288, 22.779], [1.161, 7.071, 24.166], [2.896, 7.162, 20.585], [1.219, 9.912, 18.936], [8.202, 0.454, 17.214], [6.418, 0.53, 24.544], [4.662, 3.282, 22.777], [2.911, 5.778, 24.531], [9.915, 9.658, 23.073], [8.158, 5.814, 22.589], [2.91, 4.401, 23.067], [8.159, 3.287, 22.781], [1.153, 5.811, 22.586], [2.993, 1.985, 20.744], [1.608, 2.096, 18.629], [8.252, 10.065, 19.139], [9.905, 8.727, 19.164], [9.948, 4.758, 20.864], [2.912, 8.218, 24.597], [6.356, 9.715, 17.39], [4.64, 0.781, 20.465], [9.521, 1.633, 16.332], [6.412, 5.779, 24.545], [8.177, 7.529, 18.862], [6.412, 8.22, 24.603], [2.928, 8.614, 19.153], [6.418, 9.654, 23.075], [8.17, 0.563, 22.59], [1.191, 0.866, 20.398], [8.21, 6.039, 20.435], [6.41, 4.405, 23.072], [6.398, 1.983, 20.768], [9.91, 2.972, 24.599], [2.912, 0.529, 24.54], [8.164, 7.068, 24.173], [2.911, 2.97, 24.597], [7.769, 1.979, 18.621], [9.627, 9.429, 17.076], [1.164, 8.538, 22.775], [9.908, 5.78, 24.541], [2.915, 9.654, 23.072], [4.092, 2.485, 16.065], [9.9, 3.524, 18.144], [5.284, 4.95, 15.504], [2.854, 4.63, 20.941], [4.19, 10.272, 18.654], [5.013, 0.793, 16.967], [9.992, 9.946, 20.907], [5.167, 7.499, 15.435], [4.763, 2.161, 18.694], [3.235, 3.913, 14.008], [2.884, 7.761, 17.152], [8.009, 2.913, 14.337], [1.356, 0.432, 16.533], [3.988, 1.471, 12.87], [10.09, 8.093, 14.56], [0.283, 6.236, 16.261], [1.791, 6.223, 17.232], [1.588, 4.928, 18.756], [6.636, 1.308, 16.087]]}, "structure_after_r2SCAN": {"cell_angstrom": [10.5, 10.5, 30.0], "elements": "O O Si O O O O Si Si O O Si O O O Si O O Si Si Si O O Si O O O Si O O Si Si O O O O O Si Si O O O Si Si O O Si O O Si O O O O O O O O O Si O Si Si O O O O Si Si O O Si O Hf O Hf O Hf Hf O O Hf Hf O O O O Hf O O O O O O O Hf O Hf O Hf O Hf O O Hf O O Hf O O O Hf O Hf O O O O O Hf O O O Hf O O O O Hf Hf O Hf Hf Hf O O O Hf O O O O O Hf O Ba O O O Ta O Ba O O O Ba Ba Ba Ba O Ta O O", "tags": "0111010001010011100100100000110011000100101011101110101000011010111101111122111211212222112221121111121221112222222211111211121212211212222112221111111111111111111", "positions_angstrom": [[2.293, 9.936, 7.373], [7.918, 0.745, 10.169], [3.102, 7.77, 12.965], [2.404, 6.038, 10.435], [10.026, 10.475, 7.578], [10.017, 6.797, 12.219], [7.614, 9.796, 6.27], [3.198, 8.731, 6.779], [0.568, 2.601, 8.846], [1.797, 0.046, 12.196], [9.346, 1.275, 5.482], [4.676, 9.08, 10.894], [1.461, 1.271, 8.854], [9.196, 4.045, 5.613], [6.087, 3.247, 12.564], [6.357, 6.577, 9.926], [7.869, 7.693, 13.297], [6.15, 9.936, 8.425], [1.002, 10.329, 8.273], [6.792, 4.217, 11.538], [3.392, 6.002, 7.655], [3.493, 7.612, 7.932], [7.896, 5.21, 12.308], [0.441, 7.893, 5.979], [5.853, 1.203, 6.464], [0.282, 7.858, 7.62], [1.754, 5.787, 7.722], [6.083, 5.442, 6.921], [5.346, 7.811, 10.228], [5.541, 10.475, 10.831], [0.398, 6.431, 8.431], [9.341, 2.633, 6.402], [7.785, 7.068, 10.558], [3.399, 3.914, 11.295], [2.081, 8.043, 5.707], [0.166, 2.857, 7.304], [4.703, 9.292, 6.297], [2.819, 4.574, 9.891], [6.062, 10.117, 6.809], [10.09, 9.16, 5.397], [3.832, 6.335, 12.73], [6.029, 2.026, 8.924], [4.576, 4.476, 15.121], [9.2, 10.286, 6.173], [0.816, 9.494, 9.711], [1.527, 3.748, 9.446], [1.825, 9.571, 10.973], [9.614, 5.577, 7.835], [8.964, 1.961, 12.35], [3.054, 4.901, 12.583], [9.878, 2.403, 9.847], [6.267, 6.156, 8.364], [2.509, 7.885, 14.428], [4.55, 5.86, 6.454], [3.269, 9.439, 10.218], [10.116, 6.56, 5.467], [7.469, 5.895, 6.147], [5.995, 3.833, 6.924], [8.076, 2.392, 7.382], [6.45, 0.57, 9.576], [4.286, 8.828, 12.5], [9.087, 5.544, 6.258], [8.636, 2.103, 10.822], [3.85, 4.76, 8.625], [1.786, 7.959, 11.848], [1.456, 5.302, 12.556], [5.846, 5.282, 10.75], [0.97, 6.428, 11.382], [6.465, 2.39, 7.407], [7.674, 3.388, 10.474], [0.136, 6.541, 9.977], [8.364, 6.767, 12.084], [5.57, 8.256, 18.342], [7.31, 9.265, 18.661], [5.471, 1.217, 21.966], [8.963, 2.479, 23.544], [5.525, 5.325, 18.369], [1.89, 6.641, 19.847], [3.833, 4.037, 18.593], [7.209, 3.63, 23.973], [7.194, 5.313, 20.367], [7.2, 4.092, 18.762], [10.709, 5.065, 22.442], [8.612, 5.428, 18.248], [5.47, 6.467, 21.96], [10.716, 1.188, 23.919], [1.959, 1.222, 21.961], [5.465, 7.726, 23.542], [3.716, 5.774, 15.724], [4.678, 11.109, 15.147], [10.718, 8.88, 23.971], [8.966, 9.195, 22.158], [5.468, 9.194, 22.153], [7.007, 10.531, 20.213], [7.265, 7.79, 20.123], [5.464, 2.479, 23.544], [10.78, 2.615, 19.786], [5.49, 6.754, 19.847], [10.716, 7.909, 20.053], [9.077, 1.666, 19.945], [3.766, 10.567, 20.293], [1.96, 2.48, 23.543], [1.792, 8.015, 18.159], [1.96, 3.946, 22.152], [1.962, 7.73, 23.538], [3.67, 7.806, 19.982], [1.972, 10.563, 18.343], [8.884, 1.095, 16.687], [7.219, 1.189, 23.916], [5.462, 3.941, 22.15], [3.712, 6.437, 23.904], [10.716, 10.317, 22.445], [8.958, 6.472, 21.961], [3.711, 5.06, 22.439], [8.96, 3.946, 22.154], [1.954, 6.47, 21.958], [3.789, 2.657, 20.115], [2.365, 2.748, 18.038], [9.003, 10.694, 18.57], [10.679, 9.376, 18.6], [10.759, 5.405, 20.198], [3.713, 8.877, 23.97], [7.08, 10.314, 16.804], [5.438, 1.445, 19.899], [10.198, 2.256, 15.795], [7.213, 6.437, 23.918], [8.96, 8.166, 18.249], [7.213, 8.879, 23.975], [3.676, 9.252, 18.56], [7.218, 10.312, 22.447], [8.971, 1.222, 21.963], [1.998, 1.542, 19.789], [9.011, 6.68, 19.802], [7.211, 5.064, 22.444], [7.228, 2.639, 20.227], [10.71, 3.631, 23.971], [3.713, 1.188, 23.912], [8.964, 7.727, 23.546], [3.712, 3.629, 23.97], [8.595, 2.634, 18.063], [10.332, 10.053, 16.505], [1.965, 9.197, 22.148], [10.709, 6.438, 23.914], [3.716, 10.313, 22.445], [4.486, 3.129, 16.068], [10.727, 4.226, 17.523], [6.036, 5.061, 14.833], [3.658, 5.274, 20.269], [4.921, 10.903, 18.067], [5.642, 1.384, 16.476], [10.767, 10.613, 20.303], [5.878, 7.638, 15.173], [5.625, 2.754, 18.214], [3.524, 4.001, 13.852], [3.613, 8.583, 16.6], [8.5, 3.558, 14.17], [1.994, 1.063, 15.932], [4.264, 1.566, 12.662], [10.235, 8.515, 14.322], [0.728, 6.704, 15.948], [2.455, 7.027, 16.457], [2.487, 5.645, 18.001], [7.25, 2.019, 15.71]]}, "run_times": ["melt and quench of 2 cells with the learned potential PET-MAD, 64 runs (163 atoms): 2,052 to 5,131 s each on 4 vCPUs (AMD EPYC, Intel Xeon).", "r²SCAN relaxation, 128 runs (163 atoms): 124 to 1,197 s each on 16 vCPUs (AMD EPYC, Intel Xeon).", "HSE06 single point, 4 runs (163 atoms): 412 to 1,347 s each on 16 vCPUs (AMD EPYC, Intel Xeon)."]}